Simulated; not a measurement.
{"formula": "La6Au2C", "space_group": "P2_1/c", "property": "Mössbauer parameters", "of": {"nucleus": "197Au"}, "method": {"name": "r²SCAN", "program": "dft", "known_error": "Those of linear gold(I) were 11 to 38% too small, and those of square-planar gold(III) up to 1.9 mm/s off, most of all where the measured one is near zero."}, "notes": ["Spin–orbit coupling is left out, which can move the gradients at and beside Au. In our tests it moved some heavy elements' by next to nothing, and Bi's in Bi₂Se₃ by over half.", "The line was fitted to shifts from −1.47 to +2.45 mm/s, so one outside that range may be further off."], "values": {"sites": {"Au": {"isomer_shift_mm_per_s": null, "quadrupole_splitting_mm_per_s": 2.06, "Vzz_1e21_V_per_m2": 19.1, "asymmetry": 0.32, "Vzz_axis": "at 53° to its shortest bond (to La)"}}}, "structure": {"cell": {"a": 6.957, "b": 7.503, "c": 12.425, "beta": 122.93}, "sites": [["La", "4e", 0.1194, 0.027, 0.2383], ["La", "4e", 0.2315, 0.7023, 0.0553], ["La", "4e", 0.3594, 0.1828, 0.0562], ["Au", "4e", 0.3016, 0.0908, 0.7521], ["C", "2a", 0, 0, 0]], "relaxed_in": "r²SCAN", "starting_structure": "a calculated one from the Alexandria database"}, "ground_state": {"method": "r²SCAN", "program": "dft", "energy_above_hull_meV_per_atom": 4, "magnetic_order": "none"}, "notes_on_the_results": {"notes": ["The parameters are for atoms at rest. Velocities are for the γ ray of 77.3 keV. The splitting has the sign of eQVzz, for the ground level's tabulated quadrupole moment Q of +547 mb (Stone, IAEA, INDC(NDS)-0833, 2021).", "At Au the isomer shift comes out as +7.24 mm/s.", "By Löwdin's projections in the DFT code, Au's d orbitals hold 9.52 electrons, and dxy + dx²−y² − (dxz + dyz)/2 − dz² is 0.00, with z along the axis of Vzz. These counts move charge from anions to cations, so they compare only between sites with like neighbours, and to about 0.03 electron. A positive imbalance makes Vzz more positive, but uneven p orbitals, which aren't counted, often outweigh it.", "The isomer shift is against a source in Pt, from the density at the nucleus by a straight line that is fitted to the measured shifts of 12 sites. It misses those by nearly a fifth of their range, so the shift isn't given as a value."]}, "run_times": {"this_property": ["r²SCAN single point with electric field gradients (18 atoms, 350 k-points): 53 s on 16 vCPUs (Intel Xeon).", "r²SCAN single point with electric field gradients on a coarser k-mesh as a check (18 atoms, 168 k-points): 5.3 min on 4 vCPUs (Intel Xeon).", "r²SCAN single point (18 atoms, 168 k-points): 48 s on 16 vCPUs (AMD EPYC).", "Together these used 48 vCPU-minutes."]}}